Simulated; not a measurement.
{"material": "amorphous Sc₀.₇Sn₀.₃O₁.₄₁N₀.₁₆ on 4H-SiC", "family": "amorphous insulators on GaN and silicon carbide", "design": {"channel": "4H-SiC", "host": "Sc", "guest": "Sn", "share": 0.3, "nitrogen": 0.1}, "what": "one cell of amorphous Sc₀.₇Sn₀.₃O₁.₄₁N₀.₁₆", "formula": "Sc28Sn12N6O57", "method": "Quenched from the melt with the learned potential PET-MAD, which also gave the vibrations, and relaxed with its cell in r²SCAN (our DFT code). The gap with vibrations is from one snapshot, so its difference from the gap at rest is noisy. A gap is at Γ. It passes over one filled level for every 20 anions, and up to as many empty ones that are spread over fewer than ten atoms. The optical permittivity is from r²SCAN in VASP.", "check_against_measurements": {"summary": "Barriers for holes were compared with 18 photoemission values from three groups, mostly of simple oxides on GaN. A change of insulator within one group's values was 0.63 eV off, against 1.03 eV for predicting no change, but among the metal oxides alone it was hardly better than predicting no change. Barriers for electrons failed the same check (1.6 eV off, no better than no change), and oxynitrides, the interface's own dipole and the other properties are unchecked.", "properties": {"barrier for holes": {"bar": "missed, with an error in a change of 0.63 eV, where 0.5 was allowed and predicting no change gives 1.03", "least_change_taken_as_resolved": "0.65 eV"}}, "failed": {"barrier for electrons": "an error in a change of 1.63 eV, against a bar of 0.50 and 1.60 for predicting no change"}}, "known_limit": "Against 12 measured cases on GaN and SiC, ten of this method's conduction edges were within about 0.8 eV, as often high as low. MgO's was about 3 eV too low, and that of an oxide of Al and Ti 1.5 eV too high. So a change in the barrier for electrons between insulators was no better than predicting none.", "caveats": ["By our own rule, a cell is partly crystallised if its cations' strongest Bragg peak is over half a perfect crystal's. Glassy ones have 0.15 to 0.4 of it, and some lie between.", "The hybrid's gaps of these glasses can miss those of real films by about 2 eV either way. Silica's is 9.9 eV against a measured 8.9 (Afanas'ev and Stesmans, 2000), and MgO's barriers on GaN are 2.3 eV for holes and 0.1 for electrons, against a measured 1.2 and 2.8 (Supardan and colleagues, 2019)."], "quench_ps": 14.4, "partly_crystallised": false, "gap_ev": {"r2scan": 3.07, "hse06": 3.953, "dielectric_dependent_pbe0": 4.563, "dielectric_dependent_pbe0_with_vibrations": 4.296}, "cations": {"Sc": {"anions_around": 5.857, "median_bond_angstrom": 2.129}, "Sn": {"anions_around": 4.75, "median_bond_angstrom": 2.042}}, "largest_force_left_ev_angstrom": 0.032, "structure_from_learned_potential": {"lattice_angstrom": [[11.128, 0.0, 0.0], [0.0, 11.128, 0.0], [0.0, 0.0, 11.128]], "sites_fractional": [["Sc", 0.85, 0.3509, 0.5249], ["O", 0.3472, 0.9332, 0.7552], ["Sc", 0.2779, 0.9773, 0.3599], ["Sn", 0.5332, 0.1245, 0.5281], ["Sc", 0.6536, 0.0935, 0.8681], ["Sn", 0.4476, 0.3873, 0.9182], ["O", 0.0071, 0.0907, 0.1146], ["O", 0.2266, 0.4121, 0.4829], ["O", 0.3147, 0.7961, 0.4395], ["O", 0.1846, 0.8705, 0.2215], ["O", 0.8017, 0.8429, 0.0225], ["O", 0.3254, 0.386, 0.7811], ["Sc", 0.6731, 0.1724, 0.221], ["O", 0.7307, 0.5965, 0.1194], ["Sc", 0.7808, 0.041, 0.6265], ["O", 0.5616, 0.2547, 0.8846], ["O", 0.4303, 0.9042, 0.2657], ["Sc", 0.3232, 0.5847, 0.4283], ["O", 0.8123, 0.6441, 0.8537], ["Sc", 0.687, 0.3359, 0.7556], ["Sc", 0.7266, 0.8146, 0.8643], ["Sc", 0.0401, 0.0331, 0.5671], ["Sn", 0.3299, 0.7685, 0.1822], ["O", 0.4783, 0.5389, 0.5152], ["O", 0.4303, 0.6497, 0.2715], ["O", 0.7443, 0.1132, 0.0325], ["Sn", 0.0746, 0.4648, 0.4048], ["O", 0.8887, 0.943, 0.5151], ["O", 0.6712, 0.9803, 0.2152], ["Sn", 0.0117, 0.1701, 0.2901], ["Sn", 0.0454, 0.8132, 0.3617], ["Sc", 0.5071, 0.8472, 0.4404], ["O", 0.9025, 0.1857, 0.5756], ["Sn", 0.763, 0.6361, 0.431], ["Sc", 0.2668, 0.2952, 0.618], ["Sc", 0.5636, 0.6218, 0.6669], ["O", 0.462, 0.402, 0.2868], ["O", 0.5753, 0.7108, 0.8458], ["O", 0.117, 0.3585, 0.7147], ["Sc", 0.1917, 0.5352, 0.7377], ["Sc", 0.7733, 0.9343, 0.3679], ["O", 0.9454, 0.5243, 0.5171], ["Sc", 0.1404, 0.7168, 0.9265], ["O", 0.9969, 0.6674, 0.0316], ["N", 0.9519, 0.3385, 0.3526], ["Sc", 0.5588, 0.5389, 0.2063], ["O", 0.9877, 0.4466, 0.1101], ["O", 0.4752, 0.7726, 0.612], ["O", 0.2866, 0.7021, 0.8039], ["N", 0.7328, 0.6564, 0.6053], ["Sn", 0.1724, 0.0211, 0.0677], ["Sc", 0.9656, 0.2459, 0.7485], ["O", 0.0399, 0.6275, 0.7779], ["O", 0.0964, 0.0337, 0.391], ["N", 0.2558, 0.1195, 0.2204], ["O", 0.8644, 0.406, 0.703], ["O", 0.138, 0.9011, 0.9313], ["Sc", 0.6696, 0.5602, 0.9363], ["O", 0.3819, 0.8667, 0.04], ["O", 0.0019, 0.3033, 0.9192], ["O", 0.6296, 0.1484, 0.6765], ["Sc", 0.956, 0.5096, 0.9339], ["Sc", 0.8488, 0.4455, 0.2215], ["O", 0.2162, 0.1314, 0.917], ["N", 0.1941, 0.2181, 0.2483], ["O", 0.8, 0.2043, 0.8226], ["O", 0.752, 0.3171, 0.1558], ["O", 0.5726, 0.9424, 0.9334], ["O", 0.8426, 0.102, 0.2902], ["Sc", 0.5216, 0.9768, 0.1144], ["O", 0.6669, 0.7737, 0.3666], ["Sc", 0.3729, 0.2702, 0.1887], ["Sc", 0.8398, 0.2658, 0.996], ["O", 0.6847, 0.4897, 0.3489], ["Sc", 0.8446, 0.9915, 0.1201], ["N", 0.3061, 0.3587, 0.0431], ["Sc", 0.1834, 0.3158, 0.8999], ["O", 0.011, 0.0668, 0.7491], ["O", 0.6786, 0.3731, 0.572], ["O", 0.1811, 0.5563, 0.2938], ["Sc", 0.4355, 0.8273, 0.873], ["O", 0.1457, 0.5022, 0.926], ["O", 0.7548, 0.9588, 0.7751], ["Sn", 0.1841, 0.0136, 0.7798], ["O", 0.8934, 0.6134, 0.3027], ["O", 0.646, 0.9812, 0.499], ["O", 0.4341, 0.2752, 0.542], ["O", 0.1403, 0.8907, 0.6381], ["Sn", 0.865, 0.7183, 0.1404], ["O", 0.6123, 0.2176, 0.3903], ["N", 0.905, 0.8592, 0.2485], ["Sc", 0.8858, 0.5903, 0.687], ["O", 0.2329, 0.6248, 0.5825], ["O", 0.7815, 0.4211, 0.9286], ["Sc", 0.1759, 0.4975, 0.1084], ["O", 0.5704, 0.4777, 0.7949], ["O", 0.2476, 0.6584, 0.0686], ["O", 0.2051, 0.1314, 0.6314], ["Sn", 0.292, 0.7921, 0.6302], ["O", 0.5234, 0.5049, 0.0366], ["O", 0.4077, 0.0109, 0.4799], ["Sn", 0.5502, 0.3866, 0.4472], ["O", 0.5052, 0.1519, 0.1443]]}, "structure_after_r2scan": {"lattice_angstrom": [[11.043, 0.079, 0.043], [0.079, 11.221, -0.165], [0.043, -0.165, 11.207]], "sites_fractional": [["Sc", 0.8485, 0.3506, 0.5214], ["O", 0.3374, 0.9302, 0.7576], ["Sc", 0.28, 0.9714, 0.3738], ["Sn", 0.5365, 0.1255, 0.5262], ["Sc", 0.6501, 0.0934, 0.8705], ["Sn", 0.4446, 0.3881, 0.9178], ["O", 0.0036, 0.1053, 0.1041], ["O", 0.2263, 0.4102, 0.4844], ["O", 0.3246, 0.7892, 0.4494], ["O", 0.19, 0.8582, 0.2483], ["O", 0.7932, 0.8409, 0.0236], ["O", 0.3256, 0.3877, 0.7793], ["Sc", 0.6733, 0.1722, 0.2151], ["O", 0.7246, 0.6001, 0.1196], ["Sc", 0.7883, 0.0432, 0.636], ["O", 0.5613, 0.256, 0.8841], ["O", 0.4301, 0.9043, 0.2717], ["Sc", 0.3236, 0.588, 0.4288], ["O", 0.8101, 0.638, 0.8527], ["Sc", 0.6852, 0.3315, 0.7536], ["Sc", 0.7277, 0.8115, 0.8624], ["Sc", 0.0378, 0.0384, 0.5541], ["Sn", 0.3319, 0.7657, 0.1866], ["O", 0.4783, 0.5373, 0.514], ["O", 0.4284, 0.6442, 0.2719], ["O", 0.7455, 0.1132, 0.0298], ["Sn", 0.0762, 0.4615, 0.4049], ["O", 0.8867, 0.9481, 0.5093], ["O", 0.6733, 0.9812, 0.211], ["Sn", 0.0114, 0.1671, 0.2834], ["Sn", 0.0435, 0.8074, 0.3601], ["Sc", 0.511, 0.8468, 0.4533], ["O", 0.9052, 0.1897, 0.5687], ["Sn", 0.7657, 0.6367, 0.4331], ["Sc", 0.2642, 0.2931, 0.6154], ["Sc", 0.5642, 0.6175, 0.6684], ["O", 0.4699, 0.4005, 0.284], ["O", 0.5772, 0.7094, 0.8459], ["O", 0.1162, 0.3619, 0.7122], ["Sc", 0.1938, 0.5367, 0.7379], ["Sc", 0.7729, 0.9382, 0.3649], ["O", 0.9421, 0.522, 0.5143], ["Sc", 0.135, 0.7199, 0.9278], ["O", 0.9888, 0.6669, 0.0293], ["N", 0.9544, 0.3374, 0.3486], ["Sc", 0.5627, 0.5384, 0.2066], ["O", 0.9896, 0.4486, 0.1087], ["O", 0.4786, 0.7705, 0.6222], ["O", 0.2845, 0.7006, 0.8064], ["N", 0.7331, 0.6537, 0.6069], ["Sn", 0.1802, 0.0366, 0.0468], ["Sc", 0.9676, 0.2481, 0.7426], ["O", 0.0387, 0.6263, 0.7782], ["O", 0.0957, 0.0337, 0.3824], ["N", 0.2869, 0.1613, 0.3077], ["O", 0.8626, 0.4029, 0.7009], ["O", 0.1291, 0.9047, 0.9193], ["Sc", 0.6663, 0.5599, 0.9368], ["O", 0.4091, 0.8336, 0.0453], ["O", 0.9998, 0.3098, 0.9127], ["O", 0.6315, 0.1503, 0.6754], ["Sc", 0.9531, 0.5092, 0.9326], ["Sc", 0.8524, 0.4444, 0.2226], ["O", 0.2012, 0.1388, 0.8922], ["N", 0.2076, 0.224, 0.267], ["O", 0.801, 0.2018, 0.8187], ["O", 0.7546, 0.3167, 0.1558], ["O", 0.5646, 0.9484, 0.9309], ["O", 0.842, 0.1011, 0.2848], ["Sc", 0.5213, 0.9687, 0.1168], ["O", 0.6706, 0.7748, 0.3707], ["Sc", 0.3823, 0.2751, 0.1871], ["Sc", 0.8416, 0.2643, 0.9931], ["O", 0.6882, 0.4886, 0.3513], ["Sc", 0.8479, 0.9915, 0.1156], ["N", 0.3024, 0.358, 0.0416], ["Sc", 0.1816, 0.3218, 0.8945], ["O", 0.9953, 0.0624, 0.7351], ["O", 0.6759, 0.3712, 0.572], ["O", 0.1818, 0.5514, 0.2966], ["Sc", 0.4371, 0.8263, 0.8708], ["O", 0.1451, 0.5062, 0.9249], ["O", 0.75, 0.9558, 0.7761], ["Sn", 0.1712, 0.0107, 0.7674], ["O", 0.8911, 0.6163, 0.2997], ["O", 0.6483, 0.9825, 0.4997], ["O", 0.4352, 0.2753, 0.5407], ["O", 0.1417, 0.8938, 0.6224], ["Sn", 0.8581, 0.72, 0.1418], ["O", 0.6132, 0.2152, 0.3874], ["N", 0.9087, 0.8613, 0.2432], ["Sc", 0.8856, 0.5845, 0.688], ["O", 0.2336, 0.6246, 0.5849], ["O", 0.7804, 0.4204, 0.9314], ["Sc", 0.1736, 0.5032, 0.1064], ["O", 0.5691, 0.4765, 0.7959], ["O", 0.2354, 0.6654, 0.0737], ["O", 0.1943, 0.1338, 0.6238], ["Sn", 0.2921, 0.7896, 0.6347], ["O", 0.5223, 0.5001, 0.0389], ["O", 0.4109, 0.0055, 0.495], ["Sn", 0.5509, 0.3841, 0.4456], ["O", 0.5026, 0.1466, 0.1423]]}, "run_times": ["r²SCAN and HSE06 on the channel's crystal in our DFT code (8 atoms): 8 s on 16 vCPUs (Intel Xeon).", "melt, quench and vibrations of the glass with PET-MAD, 6 runs (103 atoms): 1,236 to 3,499 s each on 4 vCPUs (AMD EPYC, Intel Xeon).", "r²SCAN relaxation of the glass in our DFT code, 6 runs (103 atoms): 141 to 902 s each on 16 vCPUs (AMD EPYC, Intel Xeon).", "levels of the glass in our DFT code, once with HSE06 and twice with dielectric-dependent PBE0, 6 runs (103 atoms): 292 to 436 s each on 16 vCPUs (AMD EPYC, Intel Xeon).", "melt and quench of the insulator on the channel with PET-MAD, 10 runs (282 atoms): 627 to 1,756 s each on 16 vCPUs (AMD EPYC, Intel Xeon).", "r²SCAN relaxation of the stack in our DFT code, 10 runs (378 atoms): 226 to 593 s each on 16 vCPUs (AMD EPYC, Intel Xeon)."]}